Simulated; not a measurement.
{"formula": "CaZnO2", "space_group": "Pnma", "property": "orbital make-up of the electronic states", "method": {"name": "r²SCAN, with Löwdin's projections of the states", "program": "our DFT code", "known_error": "In our tests on 61 crystals, our DFT code and VASP agreed within 0.05 eV on a centre and 1 point on a share nine times in ten, but another choice of orbitals often changes a share by 10 to 60% of itself, and typically moves a centre by 0.1 eV, or by 0.3 for an early metal's d and 0.7 for a metal's p."}, "notes": ["Our DFT code projects the states on free atoms' orbitals, made orthogonal by Löwdin's method, and our own script averages over energy, so counts and shares are approximate.", "A shell's centre is the mean energy of the middle 80% of its filled states, over all its element's atoms, and its marks are the means around their 10% and 90% points. Its count includes its share of the bonds, so a formally empty shell has one too.", "What a shell has below the lowest energy that is counted, as in the 2s bands of N, O and F, is left out, so its count can be short.", "In our tests against measurement (in arXiv:1505.05245 and arXiv:2007.11150), r²SCAN put the d states of Zn and Cd 1.6 to 3.2 eV too high.", "Energies are from the valence-band top, and states are counted down to −12 eV, or −17 for Zn 3d. A shell may have gaps between its marks, so its centre is a mean and needn't be a level. Weight in a distant band can pull a mark far out, and the centre too.", "The shares of the highest filled and the lowest empty state are means over any states that are degenerate with them. Those within 0.3 eV can differ, since a flatter band nearby can outweigh that state.", "The empty d shell of Ca is projected on for the shares, and not for the counts.", "The d shell of Ca is wide enough to take in part of the neighbours' states, so its weight in the filled states can be too high.", "The remaining notes are on the crystal's structure and ground state.", "The gap in r²SCAN is typically 20 to 30% too narrow, by our tests."], "caution": "Some of these results are doubtful; see the notes after them.", "structure": {"cell": {"a": 5.58, "b": 3.183, "c": 10.709}, "sites": [["Ca", "4c", 0.1255, 0.25, 0.1417], ["Zn", "4c", 0.3705, 0.25, 0.8887], ["O", "4c", 0.1081, 0.25, 0.7446], ["O", "4c", 0.2471, 0.25, 0.4803]], "relaxed_in": "r²SCAN", "starting_structure": "a calculated one from the Alexandria database"}, "values": {"filled_shells": {"Zn 3d": {"electrons_per_atom": 9.9, "centre_eV": -4.96, "lower_mark_eV": -5.7, "upper_mark_eV": -2.7}, "O 2p": {"electrons_per_atom": 5.4, "centre_eV": -2.2, "lower_mark_eV": -5.2, "upper_mark_eV": -0.7}}, "shares_within_0.3_eV_of_the_valence_band_top_percent": {"O 2p": 82, "Zn 3d": 14, "Ca 3d": 1, "the rest": 3}, "shares_within_0.3_eV_of_the_conduction_band_bottom_percent": {"O 2p": 13, "Ca 3d": 5, "Zn 3d": 1, "the rest": 81}, "shares_of_the_highest_filled_state_percent": {"O 2p": 82, "Zn 3d": 14, "Ca 3d": 1, "the rest": 3}, "shares_of_the_lowest_empty_state_percent": {"O 2p": 10, "Ca 3d": 4, "Zn 3d": 1, "the rest": 85}}, "ground_state": {"method": "r²SCAN", "program": "our DFT code", "energy_above_hull_meV_per_atom": 34, "magnetic_order": "none"}, "notes_on_the_results": {"notes": ["The rest of the states lies in shells that aren't named, such as most elements' outer s, or in no orbital, as between the atoms. At the conduction-band bottom it is so large that the named shells are a poor description. Most metals' empty p shells aren't projected on, so their neighbours' counts and shares take in part of that weight."]}, "run_times": {"this_property": ["Our DFT code, r²SCAN single point with density of states, 2 runs (16 atoms, 120 k-points, 1,020-point k-mesh for the density of states): 20 s each on 16 vCPUs (AMD EPYC).", "Of these, the runs added for the analysis of the shells (methods run: r²SCAN) used 5.3 vCPU-minutes.", "Of these, the runs added for the analysis of the band edges (methods run: r²SCAN) used 5.3 vCPU-minutes.", "A calculation may also rest on runs that weren't added for it."]}}